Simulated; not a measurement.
{"formula": "Ni8FeS8", "space_group": "Fm-3m", "property": "electric field gradients and quadrupole couplings", "method": {"name": "r²SCAN", "program": "our DFT code", "known_error": "In our tests on 74 crystals, none a known magnet or with a U, 83 quadrupole couplings lay typically 10% from the measured ones, but small ones can be far off, and in four salts with nearly degenerate d orbitals Fe's Mössbauer splittings were mostly 1.6 to 3 times too large."}, "notes": ["The gradients are for atoms at rest. Vzz is the tensor's principal value of largest size. A coupling is the size of eQVzz/h, for the isotope's tabulated quadrupole moment Q (Stone, IAEA, INDC(NDS)-0833, 2021). A site's number counts its element's sites in the structure's order.", "The gradient at Ni is less sure than the known error says. In our repeats of gradients over 0.3 × 10²¹ V/m² that passed our other checks, our DFT code's and VASP's sizes differed by over a quarter at 17 of 48 sites of Ni and 12 of 44 of Ir, against 4% of all others.", "The remaining notes are on the crystal's structure and ground state.", "r²SCAN can give a metal moments that are too large, or that the real one lacks, and can choose the wrong order."], "caution": "Some of these results are doubtful; see the notes after them.", "values": {"sites": {"Ni": {"Vzz_1e21_V_per_m2": -5.62, "asymmetry": 0.11, "isotope": "61Ni", "quadrupole_coupling_size_MHz": 22.0, "highest_NQR_line_MHz": 11.0}, "Fe": {"Vzz_1e21_V_per_m2": null}, "S1": {"Vzz_1e21_V_per_m2": 0.03}, "S2": {"Vzz_1e21_V_per_m2": -3.58, "asymmetry": 0.0, "Vzz_axis": "along ⟨100⟩ (towards a neighbouring Fe)", "isotope": "33S", "quadrupole_coupling_size_MHz": 6.01, "highest_NQR_line_MHz": 3.0}}}, "structure": {"cell": {"a": 9.995}, "sites": [["Ni", "32f", 0.3734, 0.3734, 0.3734], ["Fe", "4a", 0, 0, 0], ["S", "8c", 0.25, 0.25, 0.25], ["S", "24e", 0.2423, 0, 0]], "relaxed_in": "r²SCAN", "starting_structure": "a guess, made by putting other elements into another crystal's structure, and relaxing or resizing it with learned potentials"}, "ground_state": {"method": "r²SCAN", "program": "our DFT code", "energy_above_hull_meV_per_atom": 20, "magnetic_order": "antiferromagnetic"}, "notes_on_the_results": {"notes": ["In 10²¹ V/m², Vzz comes out as −0.84 (asymmetry 0.00) at Fe. That isn't given as a value, since it changes much with the k-points.", "At S1, a coarser mesh of k-points changes the gradient by 141%.", "By Löwdin's projections, S1's p orbital along the axis of Vzz holds 1.55 electrons, and the two across it 1.55 each on average; S2's p orbital along the axis of Vzz holds 1.62 electrons, and the two across it 1.51 each on average. These counts move charge from anions to cations, so they compare only between sites with like neighbours, and to about 0.03 electron. In our tests an imbalance of under 0.2 electron followed the gradient poorly.", "The structure's symmetry would allow no gradient at S1, but the magnetic order, or a distortion too slight to be shown, breaks that symmetry.", "At Ni, a coarser mesh of k-points may change the gradient by up to a quarter, or by 0.04 × 10²¹ V/m² where it is small.", "At S1 the asymmetry comes out as 0.00, with Vzz along ⟨100⟩, and 33S's coupling and highest NQR line as 0.044 and 0.022 MHz. Only Vzz is given as a value, and it shows only that the gradient is near zero, since in a metal so small a one may be mostly the k-mesh's noise.", "The gradients are those of the magnetic state, whose order, uneven filling of the orbitals or slight distortion can give a site a gradient or an asymmetry that the structure's symmetry forbids. Where it makes a site's atoms differ, the largest is given. Vzz runs from −3.58 to −3.37 at S2. An NQR line leaves out the hyperfine field of that order, which would split it."]}, "run_times": {"this_property": ["Our DFT code, r²SCAN single point with electric field gradients, 2 runs (34 atoms, spin-polarised): 2.0 min (108 k-points) and 2.6 min (216 k-points) on 16 vCPUs.", "Our DFT code, r²SCAN single point (34 atoms, 245 k-points, spin-polarised): 3.4 min on 16 vCPUs (AMD EPYC).", "Together these used 2.1 vCPU-hours."]}}